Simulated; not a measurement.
{"formula": "BaMgF4", "space_group": "Cmcm", "property": "shifts of the vibrations at Γ with pressure", "method": {"name": "harmonic modes at Γ, from force constants by perturbation theory in r²SCAN, in cells with 2% less and more volume, with the shape and atoms relaxed", "program": "The DFT code, with our own scripts for the modes and their slopes", "known_error": "In our tests on 14 insulators without moments, half of 62 measured slopes, all under 10 cm⁻¹ per GPa, were met within 0.4, and nine in ten within 1.1."}, "notes": ["A Grüneisen parameter is −d ln ν/d ln V, and a slope is that times the frequency over the bulk modulus, both at zero pressure and 0 K.", "A line whose frequency is imaginary or zero is given no shift.", "In our tests, two codes' Grüneisen parameters differed by up to 0.15 for lines above 170 cm⁻¹, and mostly by up to 0.4 for those from 90 to 150, and none under 90 was compared. For a line near 90 cm⁻¹ that pressure softens fast, they were −5.9 and −4.4.", "Polar modes are taken at their transverse frequencies.", "A negative frequency is an imaginary one.", "The remaining notes are on the crystal's structure and ground state.", "A real form can lie above another if it is made at high pressure or temperature. DFT can also misrank two forms, as r²SCAN puts rutile above anatase, and hcp Co above bcc.", "The gap of a halide in r²SCAN is typically 25 to 35% too narrow, by our tests."], "caution": "Some of these results are doubtful; see the notes after them.", "values": {"highest_mode_slope_cm-1_per_GPa": null, "highest_mode_gruneisen_parameter": null, "least_gruneisen_parameter_of_modes_from_50_cm-1": null, "modes": [{"frequency_cm-1": -72, "symmetry": "B1u", "allowed_in": "infrared", "gruneisen_parameter": null, "slope_cm-1_per_GPa": null, "kinetic_energy_and_motion": "F 90%"}, {"frequency_cm-1": 81, "symmetry": "B2u", "allowed_in": "infrared", "gruneisen_parameter": null, "slope_cm-1_per_GPa": null, "kinetic_energy_and_motion": "F 50%, Ba 40%"}, {"frequency_cm-1": 82, "symmetry": "B1g", "allowed_in": "Raman", "gruneisen_parameter": null, "slope_cm-1_per_GPa": null, "kinetic_energy_and_motion": "Ba 91%"}, {"frequency_cm-1": 82, "symmetry": "Ag", "allowed_in": "Raman", "gruneisen_parameter": null, "slope_cm-1_per_GPa": null, "kinetic_energy_and_motion": "Ba 95%"}, {"frequency_cm-1": 85, "symmetry": "B3g", "allowed_in": "Raman", "gruneisen_parameter": null, "slope_cm-1_per_GPa": null, "kinetic_energy_and_motion": "Ba 82%, F 15%"}, {"frequency_cm-1": 100, "symmetry": "B3u", "allowed_in": "infrared", "gruneisen_parameter": null, "slope_cm-1_per_GPa": null, "kinetic_energy_and_motion": "F 64%, Ba 27%"}, {"frequency_cm-1": 138, "symmetry": "B1u", "allowed_in": "infrared", "gruneisen_parameter": null, "slope_cm-1_per_GPa": null, "kinetic_energy_and_motion": "F 71%, Ba 25%"}, {"frequency_cm-1": 161, "symmetry": "B3g", "allowed_in": "Raman", "gruneisen_parameter": null, "slope_cm-1_per_GPa": null, "kinetic_energy_and_motion": "F 88%"}, {"frequency_cm-1": 162, "symmetry": "B2u", "allowed_in": "infrared", "gruneisen_parameter": null, "slope_cm-1_per_GPa": null, "kinetic_energy_and_motion": "F 100%"}, {"frequency_cm-1": 166, "symmetry": "Au", "allowed_in": "neither Raman nor infrared", "gruneisen_parameter": null, "slope_cm-1_per_GPa": null, "kinetic_energy_and_motion": "F 100%"}, {"frequency_cm-1": 171, "symmetry": "Ag", "allowed_in": "Raman", "gruneisen_parameter": null, "slope_cm-1_per_GPa": null, "kinetic_energy_and_motion": "F 87%"}, {"frequency_cm-1": 195, "symmetry": "B1g", "allowed_in": "Raman", "gruneisen_parameter": null, "slope_cm-1_per_GPa": null, "kinetic_energy_and_motion": "Mg 69%, F 24%"}, {"frequency_cm-1": 204, "symmetry": "B1u", "allowed_in": "infrared", "gruneisen_parameter": null, "slope_cm-1_per_GPa": null, "kinetic_energy_and_motion": "F 92%"}, {"frequency_cm-1": 208, "symmetry": "B3g", "allowed_in": "Raman", "gruneisen_parameter": null, "slope_cm-1_per_GPa": null, "kinetic_energy_and_motion": "F 89%"}, {"frequency_cm-1": 216, "symmetry": "B3u", "allowed_in": "infrared", "gruneisen_parameter": null, "slope_cm-1_per_GPa": null, "kinetic_energy_and_motion": "F 71%"}, {"frequency_cm-1": 223, "symmetry": "Au", "allowed_in": "neither Raman nor infrared", "gruneisen_parameter": null, "slope_cm-1_per_GPa": null, "kinetic_energy_and_motion": "F 100%"}, {"frequency_cm-1": 247, "symmetry": "B3u", "allowed_in": "infrared", "gruneisen_parameter": null, "slope_cm-1_per_GPa": null, "kinetic_energy_and_motion": "Mg 60%, F 39%; stretches Mg–F"}, {"frequency_cm-1": 275, "symmetry": "Ag", "allowed_in": "Raman", "gruneisen_parameter": null, "slope_cm-1_per_GPa": null, "kinetic_energy_and_motion": "F 88%"}, {"frequency_cm-1": 284, "symmetry": "B2g", "allowed_in": "Raman", "gruneisen_parameter": null, "slope_cm-1_per_GPa": null, "kinetic_energy_and_motion": "F 100%"}, {"frequency_cm-1": 285, "symmetry": "B1g", "allowed_in": "Raman", "gruneisen_parameter": null, "slope_cm-1_per_GPa": null, "kinetic_energy_and_motion": "F 79%, Mg 19%"}, {"frequency_cm-1": 293, "symmetry": "B1u", "allowed_in": "infrared", "gruneisen_parameter": null, "slope_cm-1_per_GPa": null, "kinetic_energy_and_motion": "F 81%, Mg 18%"}, {"frequency_cm-1": 299, "symmetry": "B2u", "allowed_in": "infrared", "gruneisen_parameter": null, "slope_cm-1_per_GPa": null, "kinetic_energy_and_motion": "F 71%, Mg 28%"}, {"frequency_cm-1": 327, "symmetry": "B3g", "allowed_in": "Raman", "gruneisen_parameter": null, "slope_cm-1_per_GPa": null, "kinetic_energy_and_motion": "F 85%"}, {"frequency_cm-1": 332, "symmetry": "B2u", "allowed_in": "infrared", "gruneisen_parameter": null, "slope_cm-1_per_GPa": null, "kinetic_energy_and_motion": "F 95%"}, {"frequency_cm-1": 336, "symmetry": "Ag", "allowed_in": "Raman", "gruneisen_parameter": null, "slope_cm-1_per_GPa": null, "kinetic_energy_and_motion": "F 81%, Mg 17%"}, {"frequency_cm-1": 349, "symmetry": "B1g", "allowed_in": "Raman", "gruneisen_parameter": null, "slope_cm-1_per_GPa": null, "kinetic_energy_and_motion": "F 92%; stretches Mg–F"}, {"frequency_cm-1": 360, "symmetry": "B3u", "allowed_in": "infrared", "gruneisen_parameter": null, "slope_cm-1_per_GPa": null, "kinetic_energy_and_motion": "F 94%; stretches Mg–F"}, {"frequency_cm-1": 370, "symmetry": "B1u", "allowed_in": "infrared", "gruneisen_parameter": null, "slope_cm-1_per_GPa": null, "kinetic_energy_and_motion": "F 78%, Mg 22%; stretches Mg–F"}, {"frequency_cm-1": 449, "symmetry": "B2u", "allowed_in": "infrared", "gruneisen_parameter": null, "slope_cm-1_per_GPa": null, "kinetic_energy_and_motion": "F 79%, Mg 21%; stretches Mg–F"}, {"frequency_cm-1": 500, "symmetry": "B3g", "allowed_in": "Raman", "gruneisen_parameter": null, "slope_cm-1_per_GPa": null, "kinetic_energy_and_motion": "Mg 77%, F 23%; stretches Mg–F"}, {"frequency_cm-1": 516, "symmetry": "Ag", "allowed_in": "Raman", "gruneisen_parameter": null, "slope_cm-1_per_GPa": null, "kinetic_energy_and_motion": "Mg 60%, F 39%; stretches Mg–F"}, {"frequency_cm-1": 551, "symmetry": "B1u", "allowed_in": "infrared", "gruneisen_parameter": null, "slope_cm-1_per_GPa": null, "kinetic_energy_and_motion": "F 58%, Mg 42%; stretches Mg–F"}, {"frequency_cm-1": 559, "symmetry": "B2u", "allowed_in": "infrared", "gruneisen_parameter": null, "slope_cm-1_per_GPa": null, "kinetic_energy_and_motion": "F 72%, Mg 28%; stretches Mg–F"}], "bulk_modulus_GPa": 57, "percent_change_of_axes_for_1_percent_of_volume": {"a": 0.24, "b": 0.56, "c": 0.2}}, "measured": ["Measured on MgBaF4 (orthorhombic, Cmc21): bulk modulus 60.65 GPa (293 K, adiabatic, Hill average of measured single-crystal constants, ultrasonic pulse).", "Measured on MgBaF4 (orthorhombic, Cmc21): bulk modulus 60.65 GPa (293 K, adiabatic, Hill average of single-crystal constants, ultrasonic pulse)."], "structure": {"cell": {"a": 4.153, "b": 14.263, "c": 5.751}, "sites": [["Ba", "4c", 0, 0.3563, 0.25], ["Mg", "4c", 0, 0.0914, 0.25], ["F", "4a", 0, 0, 0], ["F", "4c", 0, 0.5843, 0.25], ["F", "8f", 0, 0.1869, 0.0114]], "relaxed_in": "r²SCAN", "starting_structure": "a calculated one from the Materials Project"}, "ground_state": {"method": "r²SCAN", "program": "dft", "energy_above_hull_meV_per_atom": 12, "magnetic_order": "none"}, "notes_on_the_results": {"notes": ["An imaginary frequency means that in r²SCAN the crystal would distort along that vibration. Moving the atoms along the vibration at 72i cm⁻¹ would lower the space group to Cmc2_1.", "No shift counts as a value, since the structure is unstable as calculated.", "Its harmonic spectrum, by frozen waves, has a mode of 72i cm⁻¹ at Γ, so the crystal may distort at 0 K, and all of this is for the undistorted structure.", "The remaining notes are on the crystal's structure and ground state.", "Another structure of this formula, a measured one (COD 2104451) in space group Cmc2_1, lies 8 meV per atom below the crystal."]}, "run_times": {"this_property": ["r²SCAN relaxation in a fixed cell, 6 runs (12 atoms, 216 k-points): from 5 s (3 steps) to 24 s (4 steps) on 16 vCPUs, summing to 86 s.", "r²SCAN DFPT Γ-point phonons with their ground state, 3 runs (12 atoms, 48 k-points): 9 to 29 s each on 16 vCPUs, summing to 59 s.", "Together these used 39 vCPU-minutes."]}}